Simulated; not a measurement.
{"formula": "Sr3EuCl8", "space_group": "I4/mmm", "property": "lattice thermal conductivity", "of": {"temperature_K": 300}, "method": {"name": "the phonons' Boltzmann equation with three-phonon, four-phonon and isotope scattering but none by spins, and wave-like tunnelling between branches, on forces from r²SCAN+rVV10", "program": "The DFT code, phono3py 4.13 and FourPhonon 1.3, with our own scripts for the force constants", "known_error": "In our test of r²SCAN near 300 K on 7 crystals with such strongly damped phonons, it was typically a factor of 1.4 from the measured value, and mostly too low. None of those was a metal or a magnet, or held hydrogen."}, "notes": ["The crystal is taken as perfectly ordered, and any mixing of its elements on one kind of site, as in a solid solution, would usually lower the conductivity, and greatly if their masses differ widely.", "The conductivity is a mean over directions, for the perfect lattice as it is at 0 K, whether or not that survives to this temperature.", "The force constants were fitted to the forces in 76 randomly displaced supercells, with Born charges found by perturbation theory with PBEsol+U, on the crystal as relaxed in that, with a U of 8.8 eV on Eu.", "The forces are those of the ferromagnetic state that was calculated, at 0 K. Heat that the spins carry is left out, and so is their scattering of phonons. That scattering would lower the lattice's part, above all where the spins are disordered. In our test at 300 K, MnF₂, MnO and MnTe, and NiO and Fe₂O₃ with a U, came out at 0.7 to 1.4 times their measured conductivities, but Cr₂O₃ at 3.4 times.", "The strongest bonds set the cubic forces' share, which says little of a loosely held atom.", "The carriers' medians are weighted by the heat that each mode carries, and that of the free path needn't be the product of the other two. These medians follow whichever modes still carry the heat, so more scattering can raise them.", "Branches are counted from the lowest at each wavevector.", "The phonons' mesh has 810 wavevectors, and a listed mode's share of the heat is that of all its equivalent wavevectors together. The modes nearest Γ also stand for the longer waves that the mesh misses, so their shares, and those of the lowest frequencies, depend on the mesh.", "Tunnelling between branches is in the conductivity, and is left out of the shares of the heat and of the medians.", "An element's sites are numbered in the order in which the structure lists them.", "The heat capacity and the diffusivity too are the vibrations' alone.", "Wavevectors q are in the reciprocal axes of the conventional cell.", "The remaining notes are on the crystal's structure and ground state.", "r²SCAN can make the volume of a compound of divalent Eu 5% too small.", "r²SCAN puts europium's filled 4f states too high, so the real gap may be much wider than r²SCAN's.", "r²SCAN+rVV10 can choose the wrong magnetic order, or give one to a crystal that really has none."], "caution": "Some of these results are doubtful; see the notes after them.", "structure": {"cell": {"a": 6.938, "c": 13.875}, "sites": [["Sr", "2a", 0, 0, 0], ["Sr", "4d", 0, 0.5, 0.25], ["Eu", "2b", 0, 0, 0.5], ["Cl", "16m", 0.2493, 0.2493, 0.3753]], "relaxed_in": "r²SCAN+rVV10", "starting_structure": "a calculated one, made by putting other elements into a structure from the Materials Project or the Crystallography Open Database and relaxing it with the learned potential PET-OMat"}, "values": {"conductivity_W_per_m_K": 2.5, "conductivity_by_axis_W_per_m_K": {"a": 2.5, "b": 2.5, "c": 2.4}, "isotopically_pure_conductivity_W_per_m_K": 2.5, "conductivity_in_100_nm_grains_W_per_m_K": 2.0, "conductivity_by_axis_within_one_100_nm_grain_W_per_m_K": {"a": 2.0, "b": 2.0, "c": 1.9}, "frequency_below_which_heat_is_carried_in_100_nm_grains_cm-1": {"50%": 72, "90%": 166}, "percent_of_heat_by_the_lowest_three_branches_in_100_nm_grains": 48, "lattice_thermal_diffusivity_mm2_per_s": 1.7, "isochoric_heat_capacity_MJ_per_m3_K": 1.43, "heat_carriers": {"median_free_path_nm": 12, "median_speed_km_per_s": 2.5, "median_lifetime_ps": 5.8, "percent_of_heat_capacity_that_carries_half_the_heat": 1.8}, "frequency_below_which_heat_is_carried_cm-1": {"50%": 49, "90%": 159}, "percent_of_heat_by_frequency_cm-1": {"0 to 20": 8, "20 to 40": 35, "40 to 60": 16, "60 to 80": 3, "80 to 100": 6, "100 to 120": 5, "120 to 140": 7, "140 to 160": 10, "160 to 180": 6, "over 180": 3}, "percent_of_heat_by_branch": {"1": 14, "2": 21, "3": 24, "4": 1, "5": 1, "6": 1, "7 to 36": 38}, "modes_that_carry_the_most_heat": [{"branch": 3, "at": "q = (1/9, 0, 0)", "equivalent_wavevectors": 4, "frequency_cm-1": 25, "speed_km_per_s": 4.6, "lifetime_ps": 48, "percent_of_heat": 5.8}, {"branch": 3, "at": "q = (1/9, 0, 1/5)", "equivalent_wavevectors": 8, "frequency_cm-1": 29, "speed_km_per_s": 4.0, "lifetime_ps": 22, "percent_of_heat": 3.3}, {"branch": 2, "at": "q = (1/9, 0, 1/5)", "equivalent_wavevectors": 8, "frequency_cm-1": 20, "speed_km_per_s": 2.7, "lifetime_ps": 47, "percent_of_heat": 3.2}, {"branch": 3, "at": "q = (0, 0, 1/5)", "equivalent_wavevectors": 2, "frequency_cm-1": 22, "speed_km_per_s": 4.6, "lifetime_ps": 52, "percent_of_heat": 2.7}, {"branch": 2, "at": "q = (1/9, 1/9, 1/5)", "equivalent_wavevectors": 8, "frequency_cm-1": 22, "speed_km_per_s": 2.5, "lifetime_ps": 34, "percent_of_heat": 1.8}, {"branch": 1, "at": "q = (1/9, 1/9, 1/5)", "equivalent_wavevectors": 8, "frequency_cm-1": 22, "speed_km_per_s": 2.6, "lifetime_ps": 31, "percent_of_heat": 1.7}, {"branch": 3, "at": "q = (1/9, 1/9, 0)", "equivalent_wavevectors": 4, "frequency_cm-1": 31, "speed_km_per_s": 4.0, "lifetime_ps": 20, "percent_of_heat": 1.5}, {"branch": 3, "at": "q = (1/9, 1/9, 1/5)", "equivalent_wavevectors": 8, "frequency_cm-1": 35, "speed_km_per_s": 3.8, "lifetime_ps": 12, "percent_of_heat": 1.5}], "heat_capacity_weighted_anharmonic_linewidth_percent_of_frequency": 4.5, "cubic_forces_at_classical_thermal_displacements_percent_of_harmonic": 23, "four_phonon_percent_of_heat_carrying_phonons_scattering": 10, "tunnelling_percent_of_conductivity": 15}, "ground_state": {"method": "r²SCAN+rVV10", "program": "dft", "energy_above_hull_meV_per_atom": 13, "magnetic_order": "ferromagnetic", "kind_of_order_is_decided_in_this_method": false}, "notes_on_the_results": {"notes": ["The conductivity would be 10% higher without four-phonon scattering, and 1% lower in the relaxation-time approximation.", "Our own correction for the longest sound waves, which phono3py's mesh samples poorly, gives 9% of the conductivity.", "The grains' walls are taken to scatter every phonon. The conductivity in grains includes 0.38 W/(m K) of tunnelling, which was calculated again with the walls' scattering added to the modes' widths. The values by axis within one grain include tunnelling.", "Tunnelling isn't calculated again for the mean values without four-phonon scattering and with one isotope of each element, but is held at 0.38 W/(m K).", "By the fitted force constants, the lowest optical mode at Γ is 73 cm⁻¹, moving the atoms mostly along c, with 59% of its kinetic energy on Eu and 35% on Sr (34% on Sr1); and the lowest mode of the waves that double the cell, at the zone-boundary point q = (0, 0, 1), is 40 cm⁻¹, moving the atoms mostly perpendicular to c, with 49% of its kinetic energy on Eu, 31% on Cl and 20% on Sr (20% on Sr1). A mode can be low because its atoms are heavy, so these shares needn't show which atom is held most loosely.", "At 300 K its phonons are strongly damped. Heat then also shifts their frequencies, which is left out, and can change the value by a third or more.", "A separate calculation of its harmonic spectrum, by frozen waves, found no imaginary mode at its own wavevectors.", "The remaining notes are on the crystal's structure and ground state.", "The magnetic order is undecided, since the lowest states are too close to rank with confidence.", "The gap depends on the order: in r²SCAN+rVV10 and on the same k-points, another state, with opposed spins and no net moment, has a gap that is 0.08 eV wider."]}, "run_times": {"this_property": ["Drawing of randomly displaced supercells: 1 s on 4 vCPUs (AMD EPYC).", "r²SCAN+rVV10 single point, 80 runs (spin-polarised): from 19 s (36 atoms, 6 k-points) to 84 s (60 atoms, 12 k-points) on 16 vCPUs, summing to 52 min.", "PBEsol+U single point, 2 runs (12 atoms, spin-polarised): 11 s (32 k-points) and 16 s (147 k-points) on 4 vCPUs (Intel Xeon).", "PBEsol+U relaxation (12 atoms, 32 k-points, spin-polarised, 4 steps): 13 s on 4 vCPUs (Intel Xeon).", "PBEsol+U single point with band energies, 2 runs (12 atoms, 147 k-points, spin-polarised): 24 s (bands at 6 k-points) and 39 s (bands at 28 k-points) on 4 vCPUs (Intel Xeon).", "PBEsol+U DFPT permittivity and Born charges with their ground state (12 atoms, 32 k-points, further k-points of its own for the field's response, spin-polarised): 36 s on 16 vCPUs (Intel Xeon).", "phono3py and FourPhonon, phonon Boltzmann transport with three-phonon scattering and randomly sampled four-phonon processes, after a fit of force constants to given forces (12 atoms, 810 three-phonon q-points): 2.5 min on 16 vCPUs (AMD EPYC).", "Together these used 15 vCPU-hours."]}}